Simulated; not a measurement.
{"formula": "Zr3AlC2", "space_group": "P6_3/mmc", "property": "core-level shift in X-ray photoemission", "of": {"line": "C 1s", "reference": "graphite, in space group 194"}, "method": {"name": "r²SCAN without spin–orbit coupling, with a core electron lifted to the Fermi level on one atom in a supercell of 108 atoms, and the valence electrons relaxed (ΔSCF). Our own script subtracts the reference crystal's result", "program": "VASP 6.6.1", "known_error": "In our tests on 43 lines of metals it missed the measured shifts by 0.3 eV on average, and Pd's and Pt's in intermetallics were about 0.6 too high."}, "notes": ["A positive shift is a higher binding energy than the reference's. The initial-state part is from the level's depth in the ground state, and the screening part is positive where the hole is screened less well than in the reference. Satellites, vibrations and surfaces are left out.", "The level's depth is from the crystal's own cell, and the screening part from two runs of the supercell with the same settings, with the hole and without. There the hole's atom is a species of its own, and the others may have softer PAW files.", "The reference was calculated at its measured structure."], "structure": {"cell": {"a": 3.335, "c": 19.937}, "sites": [["Zr", "2a", 0, 0, 0], ["Zr", "4f", "1/3", "2/3", 0.1304], ["Al", "2b", 0, 0, 0.25], ["C", "4f", "1/3", "2/3", 0.5709]], "relaxed_in": "r²SCAN", "starting_structure": "a calculated one from the Open Quantum Materials Database"}, "values": {"binding_energy_from_the_fermi_level_eV": 281.65, "binding_energy_shift_eV": -2.75, "initial_state_part_eV": -1.5, "screening_part_eV": -1.24, "counted_from": "the Fermi level", "reference_counted_from": "the Fermi level"}, "ground_state": {"method": "r²SCAN", "program": "our DFT code", "energy_above_hull_meV_per_atom": 18, "magnetic_order": "none"}, "run_times": {"this_property": ["VASP, r²SCAN ground state with its core levels, 2 runs: 23 s (4 atoms, 7,290 k-points) and 99 s (12 atoms, 675 k-points) on 16 vCPUs.", "VASP, r²SCAN ΔSCF core-level binding energy from a ground state and a core-hole run, 2 runs: 6.3 min (96 atoms, 48 k-points) and 33 min (108 atoms, 18 k-points) on 16 vCPUs (AMD EPYC).", "Together these used 11 vCPU-hours.", "Its runs, timed or not, include those on its reference."]}}